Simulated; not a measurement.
{"formula": "ZrNbCo2", "space_group": "P2_1/m", "property": "electric field gradients and quadrupole couplings", "method": {"name": "r²SCAN", "program": "dft", "known_error": "In our tests on 74 crystals, none a known magnet or with a U, 83 quadrupole couplings lay typically 10% from the measured ones, but small ones can be far off, and in four salts with nearly degenerate d orbitals Fe's Mössbauer splittings were mostly 1.6 to 3 times too large."}, "notes": ["The gradients are for atoms at rest. Vzz is the tensor's principal value of largest size. A coupling is the size of eQVzz/h, for the isotope's tabulated quadrupole moment Q (Stone, IAEA, INDC(NDS)-0833, 2021). A site's number counts its element's sites in the structure's order.", "The gradients are those of the magnetic state, whose order, uneven filling of the orbitals or slight distortion can give a site a gradient or an asymmetry that the structure's symmetry forbids. Where it makes a site's atoms differ, the largest is given. An NQR line leaves out the hyperfine field of that order, which would split it.", "The remaining notes are on the crystal's structure and ground state.", "r²SCAN puts the magnetic metals Cr, Fe and Co too low in energy beside many of their compounds, so one that has been made can seem unstable, most of all where that element is among its competing phases.", "r²SCAN can give a metal moments that are too large, or that the real one lacks, and can choose the wrong order."], "caution": "Some of these results are doubtful; see the notes after them.", "values": {"sites": {"Zr": {"Vzz_1e21_V_per_m2": -1.01, "asymmetry": 0.35, "isotope": "91Zr", "quadrupole_coupling_size_MHz": 4.32, "highest_NQR_line_MHz": 1.27}, "Nb": {"Vzz_1e21_V_per_m2": -3.36, "asymmetry": 0.48, "Vzz_axis": "towards a neighbouring Co", "isotope": "93Nb", "quadrupole_coupling_size_MHz": 26.0, "highest_NQR_line_MHz": 4.25}, "Co1": {"Vzz_1e21_V_per_m2": 4.73, "asymmetry": 0.55, "isotope": "59Co", "quadrupole_coupling_size_MHz": 48.0, "highest_NQR_line_MHz": 9.97}, "Co2": {"Vzz_1e21_V_per_m2": 5.16, "asymmetry": 0.87, "isotope": "59Co", "quadrupole_coupling_size_MHz": 52.4, "highest_NQR_line_MHz": 10.3}}}, "structure": {"cell": {"a": 5.132, "b": 4.045, "c": 6.229, "beta": 108.56}, "sites": [["Zr", "2e", 0.2181, 0.25, 0.4246], ["Nb", "2e", 0.2244, 0.25, 0.9289], ["Co", "2e", 0.6681, 0.25, 0.2746], ["Co", "2e", 0.6836, 0.25, 0.8176]], "relaxed_in": "r²SCAN", "starting_structure": "a calculated one from the Alexandria database"}, "ground_state": {"method": "r²SCAN", "program": "dft", "energy_above_hull_meV_per_atom": 77, "magnetic_order": "antiferromagnetic"}, "notes_on_the_results": {"notes": ["By Löwdin's projections, Nb's d orbitals hold 4.45 electrons, and dxy + dx²−y² − (dxz + dyz)/2 − dz² is −0.07, with z along the axis of Vzz. These counts move charge from anions to cations, so they compare only between sites with like neighbours, and to about 0.03 electron. A positive imbalance makes Vzz more positive, but uneven p orbitals, which aren't counted, often outweigh it.", "At Zr, Co1 and Co2, a coarser mesh of k-points may change the gradient by up to a quarter, or by 0.04 × 10²¹ V/m² where it is small.", "Where the asymmetry is near 1, Vzz's sign and axis say little."]}, "run_times": {"this_property": ["r²SCAN single point with electric field gradients, 2 runs (8 atoms, spin-polarised): 4.2 min (1,540 k-points) and 5.8 min (3,264 k-points) on 16 vCPUs (AMD EPYC).", "r²SCAN single point (8 atoms, 720 k-points, spin-polarised): 2.5 min on 16 vCPUs (AMD EPYC).", "Together these used 3.3 vCPU-hours."]}}